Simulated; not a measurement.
{"formula": "Ni8PdP2", "space_group": "P-1", "property": "magnetic ground state among collinear orders", "method": {"name": "r²SCAN", "program": "dft", "known_error": "On metals of V to Ni other than oxides and halides in our tests, it told rightly whether a magnet has a net moment or is an antiferromagnet in 82 of 96, made strong magnets' net moments 14% too large on average, and gave moments to 13 of 22 that have no magnetic order. Its competing phases and elements may have used any of our builds. Put on one zero, their energies agreed within 0.13 meV per atom in nine of ten, but about one magnetic run in fifty ended in another state."}, "values": {"magnetic_order": "none", "kind_of_order_is_decided_in_this_method": true, "net_moment_μB_per_formula_unit": 0.0}, "structure": {"cell": {"a": 4.405, "b": 4.952, "c": 6.371, "alpha": 108.53, "beta": 99.61, "gamma": 104.95}, "sites": [["Ni", "2i", 0.145, 0.8721, 0.3717], ["Ni", "2i", 0.2042, 0.4077, 0.4003], ["Ni", "2i", 0.2593, 0.5761, 0.972], ["Ni", "2i", 0.4038, 0.8896, 0.7619], ["Pd", "1a", 0, 0, 0], ["P", "2i", 0.4078, 0.3005, 0.6892]], "relaxed_in": "r²SCAN", "starting_structure": "a calculated one from the Alexandria database"}, "ground_state": {"method": "r²SCAN", "program": "dft", "energy_above_hull_meV_per_atom": 107}, "notes_on_the_results": {"notes": ["No lower state came from starting with parallel or opposed spins. The first, coarse run had moments, which died in the relaxation."]}}